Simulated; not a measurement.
{"formula": "Y2Ru2O7", "space_group": "Fd-3m", "property": "surface energy and band edges", "of": {"face": "(1 1 0)", "termination": "half a plane of O, with half a plane of YRu at 0.28 Å, half a plane of O at 0.55 Å and YRuO3 at 2.07 Å beneath it as cut"}, "method": {"name": "r²SCAN on a slab, with HSE06 for the band edges that are marked so", "program": "dft", "known_error": "Magnets with a gap are untested, and on ten faces of other crystals ionisation energies were on average 0.8 eV too low in r²SCAN and 0.4 eV off in HSE06, and up to 1.7 and 1.1 too low."}, "notes": ["The slab was started in the crystal's magnetic order, and no other was tried at the face.", "The band edges given are the crystal's own.", "The surface stress is rough: in our test on one face of a metal, it went from 0.8 to 1.9 N/m with the mesh and the thickness.", "The moments are sizes, for each element's outermost atoms, however deep those lie. Each is within a sphere whose radius is about 0.4 of its atom's shortest bond, so a change in that bond at the face changes the value by that alone.", "The cut isn't flat, but goes round some atoms.", "The cut breaks 11.0 Y–O (2.20 to 2.46 Å) and 8.2 Ru–O (1.99 to 2.01 Å) bonds per nm², for the two new faces together.", "The slab's atoms weren't shaken in DFT, so any distortion that orders the orbitals at the face may have been missed. In our tests with a U on six faces whose ions have a choice of orbitals, shaking lowered two surface energies, by 12 and 23%.", "The slab is bare and stoichiometric. A learned potential (PET-OMat) chose its cut and starting positions, from which r²SCAN relaxed it, with its middle held. A reconstruction may have been missed.", "The remaining notes are on the crystal's structure and ground state.", "r²SCAN can choose the wrong magnetic order, or give one to a crystal that really has none."], "caution": "Some of these results are doubtful; see the notes after them.", "structure": {"origin_choice": 2, "cell": {"a": 10.149}, "sites": [["Y", "16c", 0, 0, 0], ["Ru", "16d", 0.5, 0.5, 0.5], ["O", "8a", 0.125, 0.125, 0.125], ["O", "48f", 0.4138, 0.125, 0.125]], "relaxed_in": "r²SCAN", "starting_structure": "a calculated one from the Materials Project", "slab": {"atoms": 132, "thickness_A": 21.5, "surface_cell": {"a": 7.18, "b": 10.15, "gamma": 90.0}}}, "values": {"surface_energy_J_per_m2": 1.49, "ionisation_energy_eV": 4.35, "electron_affinity_eV": 4.22, "ionisation_energy_hse06_eV": 5.3, "electron_affinity_hse06_eV": 3.73, "work_function_eV": 4.28, "gap_at_face_eV": 0.0, "tensile_surface_stress_averaged_over_directions_N_per_m": 1.1, "outer_atoms_move_out_from_slab_middle_A": {"O": -0.13}, "moment_within_spheres_of_topmost_atoms_μB": {"Ru": 1.09}, "their_moment_within_spheres_in_the_crystal_μB": {"Ru": 1.18}}, "ground_state": {"method": "r²SCAN", "program": "dft", "energy_above_hull_meV_per_atom": 0, "magnetic_order": "antiferromagnetic", "kind_of_order_is_decided_in_this_method": false}, "notes_on_the_results": {"notes": ["The slab has next to no gap. That may be because its faces have states of their own, but also because its d or f electrons have filled other orbitals than in the crystal, so all its values are doubtful.", "HSE06 was run on a mesh that is coarse for a slab with no gap, so its band edges are less sure.", "Another cut of this face gives 1.65 J/m².", "The remaining notes are on the crystal's structure and ground state.", "The magnetic order is undecided, since the states that were compared may fill their orbitals differently.", "In its magnetic order, a distortion shifts atoms by up to 0.02 Å, which is averaged out in the structure that is given.", "Without a U, the gap in r²SCAN of a compound with moments on an open d shell can be several times too narrow.", "The ground state leaves out spin–orbit coupling, which is strong on Ru, and can change or remove the moments, and with them the order and any gap."]}, "run_times": {"this_property": ["The learned potential PET-OMat, first guess at the structure, which DFT may not use (44 atoms): 7 s on 4 vCPUs (Intel Xeon).", "The learned potential PET-OMat, screening and relaxations of candidate slabs, 6 runs: from 9 s (at most 96 atoms) to 12 min (at most 200 atoms, 4 faces) on 16 vCPUs (AMD EPYC), summing to 24 min.", "r²SCAN single point, 14 runs (spin-polarised): from 47 s (44 atoms, 60 k-points) to 75 min (132 atoms, 16 k-points, cell with vacuum) on 16 vCPUs, summing to 3.7 h.", "r²SCAN single point, 8 runs (spin-polarised): from 13 min (44 atoms, 440 k-points) to 7.8 h (264 atoms, 20 k-points, cell with vacuum) on 32 vCPUs, summing to 17 h.", "r²SCAN relaxation in a fixed cell, 4 runs (spin-polarised, cell with vacuum): from 70 min (88 atoms, 24 k-points, 5 steps) to 4.6 h (132 atoms, 16 k-points, 5 steps) on 16 vCPUs (AMD EPYC), summing to 8.9 h.", "r²SCAN relaxation in a fixed cell, 5 runs (spin-polarised, cell with vacuum): from 2.4 h (176 atoms, 4 k-points, 20 steps) to 5.7 h (88 atoms, 16 k-points, 10 steps) on 32 vCPUs, summing to 19 h.", "r²SCAN single point with band energies, 2 runs (bands at 14 k-points, spin-polarised, cell with vacuum): 2.2 h (264 atoms, 6 k-points) and 2.6 h (132 atoms, 48 k-points) on 32 vCPUs (AMD EPYC).", "r²SCAN single point with band energies, 4 runs (spin-polarised): from 27 s (44 atoms, 18 k-points, bands at 1 k-point) to 94 min (132 atoms, 16 k-points, bands at 20 k-points, cell with vacuum) on 16 vCPUs, summing to 2.4 h.", "HSE06 single point with band energies (44 atoms, 18 k-points, bands at 1 k-point, spin-polarised): 7.7 min on 32 vCPUs (AMD EPYC).", "HSE06 single point, 3 runs (88 atoms, spin-polarised, cell with vacuum): from 1.9 h (6 k-points) to 2.3 h (9 k-points) on 32 vCPUs (AMD EPYC), summing to 6.4 h.", "r²SCAN relaxation in a fixed cell, with its SCF unconverged, 2 runs (88 atoms, spin-polarised, cell with vacuum): 21 min (12 k-points) and 41 min (16 k-points) on 16 vCPUs (AMD EPYC).", "HSE06 single point, with its SCF unconverged (88 atoms, 9 k-points, spin-polarised, cell with vacuum): 11 min on 32 vCPUs (AMD EPYC).", "r²SCAN single point, with its SCF unconverged, 2 runs (264 atoms, 6 k-points, spin-polarised, cell with vacuum): 7.0 to 11 h each on 32 vCPUs (AMD EPYC).", "r²SCAN single point, out of memory (264 atoms, 6 k-points, spin-polarised, cell with vacuum): 2 s on 32 vCPUs (AMD EPYC).", "Together these used 2338 vCPU-hours.", "These runs were for 6 cuts of its faces together."]}}